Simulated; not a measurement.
{"formula": "Pd2CuAl", "space_group": "I4/mmm", "property": "plasma frequency and Fermi velocity", "method": {"name": "r²SCAN", "program": "The DFT code and BoltzTraP2 26.3.1", "known_error": "In our tests on 28 metals, its plasma frequencies missed the measured ones by 13% in the median and were mostly too high, most of all in the magnets Fe and FeSn, at 1.7 and 2.6 times the measured."}, "notes": ["BoltzTraP2 interpolated the bands from 349 irreducible k-points. The sums over the Fermi surface are at 300 K, without spin–orbit coupling. The plasma frequency is Drude's, unscreened. All electrons are taken to have one mean free path λ, which isn't calculated. Correlations that make electrons heavier are left out."], "values": {"plasma_frequency_eV": 7.12, "rms_fermi_velocity_1e5_m_per_s": 10.8, "resistivity_times_mean_free_path_1e-16_ohm_m2": 10.6, "lowest_plasma_frequency_eV": 6.08, "highest_plasma_frequency_eV": 8.84, "resistivity_times_mean_free_path_along_best_axis_1e-16_ohm_m2": 7.03, "resistivity_times_mean_free_path_along_worst_axis_1e-16_ohm_m2": 14.3}, "structure": {"cell": {"a": 4.025, "c": 6.701}, "sites": [["Pd", "4d", 0, 0.5, 0.25], ["Cu", "2a", 0, 0, 0], ["Al", "2b", 0, 0, 0.5]], "relaxed_in": "r²SCAN", "starting_structure": "a calculated one from the Open Quantum Materials Database"}, "ground_state": {"method": "r²SCAN", "program": "dft", "energy_above_hull_meV_per_atom": 0, "magnetic_order": "none"}, "notes_on_the_results": {"notes": ["The plasma frequency is 6.08 eV in the ab plane and 8.84 along c, with a root mean square of 7.12. On their own k-mesh, these sums have 0.23 states per eV and atom at the Fermi level.", "The resistivity times λ is 14.3 × 10⁻¹⁶ Ω m² in the ab plane and 7.03 along c, with a harmonic mean of 10.6."]}, "run_times": {"this_property": ["r²SCAN single point with band energies, 3 runs (4 atoms, 800 k-points): from 9 s (bands at 163 k-points) to 11 s (bands at 320 k-points) on 4 vCPUs (AMD EPYC), summing to 31 s.", "BoltzTraP2, band interpolation and Boltzmann transport, 2 runs (4 atoms, 3 bands): 10 s (163 irreducible k-points) and 10 s (349 irreducible k-points) on 4 vCPUs (AMD EPYC).", "Together these used 3.4 vCPU-minutes."]}}